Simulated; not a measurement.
{"formula": "Sr2MgPd3Sb4", "space_group": "P-4m2", "property": "orbital make-up of the electronic states", "method": {"name": "r²SCAN, with Löwdin's projections of the states", "program": "our DFT code", "known_error": "In our tests on 61 crystals, our DFT code and VASP agreed within 0.05 eV on a centre and 1 point on a share nine times in ten, but another choice of orbitals often changes a share by 10 to 60% of itself, and typically moves a centre by 0.1 eV, or by 0.3 for an early metal's d and 0.7 for a metal's p."}, "notes": ["Our DFT code projects the states on free atoms' orbitals, made orthogonal by Löwdin's method, and our own script averages over energy, so counts and shares are approximate.", "A shell's centre is the mean energy of the middle 80% of its filled states, over all its element's atoms, and its marks are the means around their 10% and 90% points. Its count includes its share of the bonds, so a formally empty shell has one too.", "Energies are from the Fermi level, and states are counted down to −12 eV, or −17 for Sb 5s and Sb 5p. A shell may have gaps between its marks, so its centre is a mean and needn't be a level. Weight in a distant band can pull a mark far out, and the centre too.", "Densities of states are of both spins, and are converged to about 5%, except beside narrow peaks and in dips. Those at the Fermi level are averaged over about 0.1 eV, so beside a steep edge they take in its tail.", "The rest of the states lies in shells that aren't named, such as most elements' outer s, or in no orbital, as between the atoms. Most metals' empty p shells aren't projected on, so their neighbours' counts and shares take in part of that weight.", "The empty d shell of Sr is projected on for the shares, and not for the counts.", "The d shell of Sr is wide enough to take in part of the neighbours' states, so its weight at the Fermi level can be too high.", "These states are calculated without spin–orbit coupling, which would split Sb 5p."], "values": {"filled_shells": {"Pd 4d": {"electrons_per_atom": 9.4, "centre_eV": -3.21, "lower_mark_eV": -4.7, "upper_mark_eV": -1.5}, "Sb 5s": {"electrons_per_atom": 1.7, "centre_eV": -9.6, "lower_mark_eV": -11.3, "upper_mark_eV": -4.0}, "Sb 5p": {"electrons_per_atom": 4.0, "centre_eV": -3.11, "lower_mark_eV": -5.5, "upper_mark_eV": -0.7}}, "states_at_the_fermi_level_per_eV_per_atom": 0.36, "mean_states_per_eV_per_atom_in_ranges_from_the_fermi_level": {"−1.5 to 0 eV": 0.52, "−0.3 to 0 eV": 0.32, "0 to 0.3 eV": 0.4, "0 to 1.5 eV": 0.23}, "shares_at_the_fermi_level_percent": {"Sb 5p": 51, "Pd 4d": 27, "Sr 4d": 11, "Sb 5s": 4, "the rest": 7}, "states_at_the_fermi_level_per_eV_per_atom_of_its_element": {"Sr 4d": 0.2, "Pd 4d": 0.32, "Sb 5s": 0.038, "Sb 5p": 0.45}}, "structure": {"cell": {"a": 4.607, "c": 11.438}, "sites": [["Sr", "2g", 0, 0.5, 0.2554], ["Mg", "1a", 0, 0, 0], ["Pd", "1b", 0.5, 0.5, 0], ["Pd", "2g", 0, 0.5, 0.6245], ["Sb", "1c", 0.5, 0.5, 0.5], ["Sb", "1d", 0, 0, 0.5], ["Sb", "2g", 0, 0.5, 0.858]], "relaxed_in": "r²SCAN", "starting_structure": "a calculated one from the Alexandria database"}, "ground_state": {"method": "r²SCAN", "program": "our DFT code", "energy_above_hull_meV_per_atom": 33, "magnetic_order": "none"}, "notes_on_the_results": {"notes": ["Within 1.5 eV of the Fermi level the density of states, per eV and atom and averaged over about 0.1 eV, is highest (0.76) at −1.35 eV. Within 1.5 eV of the Fermi level it is lowest (0.12) at +1.35 eV."]}, "run_times": {"this_property": ["Our DFT code, r²SCAN single point with density of states, 2 runs (10 atoms, 192 k-points, 1,176-point k-mesh for the density of states): 30 to 36 s each on 16 vCPUs (AMD EPYC).", "Of these, the runs added for the analysis of the shells (methods run: r²SCAN) used 9.6 vCPU-minutes.", "Of these, the runs added for the analysis of the Fermi level (methods run: r²SCAN) used 8.0 vCPU-minutes.", "A calculation may also rest on runs that weren't added for it."]}}